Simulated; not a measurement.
{"series": "A molecule breaks one of its bonds on a bare surface (the surface: bare rutile SnO₂(110))", "what_changes": "the etchant", "about": "These values are gathered from the members' own records, and the series may have further members that aren't given here. A pair of members is compared in the methods that have both. The methods disagree on it if two put it in opposite orders, each by more than any stated margin, and it's otherwise too close to tell if one is within that margin. Signs are counted likewise. A percentage is null where the mean size is within the margin. Agreement between methods doesn't show that they're right.", "quantities": [{"quantity": "the barrier from the lowest earlier minimum on the surface to the saddle, in eV"}, {"quantity": "the largest rise on the whole way from the reactants to the products, any desorption included, in eV"}, {"quantity": "the saddle's energy from the gas, in eV"}, {"quantity": "the adsorption energy, in eV"}, {"quantity": "the reaction energy, in eV", "methods_and_checks": ["Plane-wave PAW DFT on slabs in VASP 6.6.1, with no zero-point terms. A learned potential proposed the structures, r²SCAN+rVV10 converged them, and any other method is a single point on those. This sort of step hasn't been checked against measurements. Where 17 saddles from the same search were set against experiments, mostly for small molecules on silicon and metals, r²SCAN+rVV10's energy from the gas was off by 0.38 eV on average (70% of their mean size), and too low in 16. These checks, and any counts of repeated searches, are from calculations in our DFT code, another code. The quickest 26 of 28 steps that were searched afresh in both codes had the same sort of outcome, though in one a search found only a part of the path. Their r²SCAN+rVV10 barriers and other energies differed by a mean 0.018 eV (under 2%), and by at most 0.05 eV but for two reaction energies (0.13 and 0.28 eV), whose searches probably found different products. The other 2 weren't compared. RPBE has no dispersion term, so can put a state that dispersion binds, as it does a large adsorbed molecule, far too high. The methods' agreement is therefore also counted without it. A member's note names its product. In a plain one just one of the gas's bonds has parted, no halogen has taken the site of one of the surface's anions, and no two of those have bonded. A product that has reacted further can lie far lower, and so doesn't compare with plain ones."], "members": [{"member": "Br₂", "note": "Its own record lists a doubt. Its path ends as Br (on 1 O) + Br (on 1 Sn).", "r²SCAN+rVV10": -1.25, "HSE06-D3(BJ)": -1.32, "rev-vdW-DF2": -0.97, "RPBE": -0.05}, {"member": "CCl₄", "note": "Its own record lists a doubt. The value isn't for a plain product, since two of the gas's bonds have parted. The lowest product found with just one bond parted has a fragment upside down or unbound. Bound through its central atom, that fragment parted further as DFT relaxed it. Its path ends as CCl₃ (near the surface, with no covalent bond to it) + Cl (on 1 Sn), where the CCl₃ is held as a cation, with a Bader charge of +0.8. It's to the lowest product found, which has other fragments than the path's end. The path's own is -0.58 eV in r²SCAN+rVV10. The lowest product found in which two of the gas's bonds have parted is CCl₂ (on 1 O) + 2 Cl (each on 1 Sn).", "r²SCAN+rVV10": -3.6, "HSE06-D3(BJ)": -3.63, "rev-vdW-DF2": -3.05, "RPBE": -1.81}, {"member": "CF₃I", "note": "Its own record lists a doubt. Its path ends as CF₃ (on 1 O and 1 Sn) + I (on 1 Sn).", "r²SCAN+rVV10": -2.93, "rev-vdW-DF2": -2.47, "RPBE": -1.32}, {"member": "CF₄", "note": "Its own record lists a doubt. Its path ends as CF₃ (on 1 O) + F (on 1 Sn).", "r²SCAN+rVV10": -2.05, "HSE06-D3(BJ)": -1.89, "rev-vdW-DF2": -1.7, "RPBE": -0.93}, {"member": "CHF₃", "note": "Its own record lists a doubt. At its highest saddle the molecule is also losing an H, so that isn't the saddle of the named bond's plain splitting. Its path ends as CF₂ (near the surface, with no covalent bond to it) + F (on 1 Sn) + H (on 1 O). It's to the lowest product found, which is at another bond or site than the path. The path's own is -0.09 eV in r²SCAN+rVV10. The lowest product found with no other bond of the gas parted is CHF₂ (on 1 O and 1 Sn) + F (on 1 Sn).", "r²SCAN+rVV10": -2.22, "HSE06-D3(BJ)": -1.98, "rev-vdW-DF2": -1.81, "RPBE": -0.94}, {"member": "CH₂F₂", "note": "Its own record lists a doubt. Its path ends as CH₂F (on 1 O and 1 Sn) + F (on 1 Sn).", "r²SCAN+rVV10": -2.46, "HSE06-D3(BJ)": -2.25, "rev-vdW-DF2": -2.04, "RPBE": -1.19}, {"member": "CH₃Cl", "note": "Its own record lists a doubt. Its path ends as CH₃ (on 1 O) + Cl (on 1 Sn).", "r²SCAN+rVV10": -2.2, "HSE06-D3(BJ)": -2.23, "rev-vdW-DF2": -1.87, "RPBE": -1.02}, {"member": "CH₃F", "note": "Its own record lists a doubt. Its path ends as CH₃ (on 1 O) + F (on 1 Sn).", "r²SCAN+rVV10": -2.29, "HSE06-D3(BJ)": -2.22, "rev-vdW-DF2": -1.95, "RPBE": -1.28}, {"member": "COF₂", "note": "Its own record lists a doubt. It ends as COF (on 1 O) + F (on 1 Sn). It's to the lowest product found. The first search's product gives -2.19 eV in r²SCAN+rVV10. The lowest product found with no other bond of the gas parted is COF (on 1 O and 1 Sn) + F (on 1 Sn).", "r²SCAN+rVV10": -2.71, "HSE06-D3(BJ)": -2.57, "rev-vdW-DF2": -2.25, "RPBE": -1.41}, {"member": "ClF₃", "note": "Its own record lists a doubt. The value isn't for a plain product, since two of the gas's bonds have parted. Its path ends as ClF₂ (on 1 O) + F (on 1 Sn). It's to the lowest product found, which has other fragments than the path's end. The path's own is -2.41 eV in r²SCAN+rVV10. The lowest product found in which two of the gas's bonds have parted is ClF (on 1 O) + 2 F (each on 1 Sn). The lowest product found with just one bond parted gives -2.41 eV in r²SCAN+rVV10, but has a bent ClF₂, and a straight one parted further as DFT relaxed it.", "r²SCAN+rVV10": -3.63, "HSE06-D3(BJ)": -3.56, "rev-vdW-DF2": -3.08, "RPBE": -2.22}, {"member": "Cl₂", "note": "Its own record lists a doubt. Its path ends as Cl (on 1 O) + Cl (on 1 Sn).", "r²SCAN+rVV10": -1.45, "HSE06-D3(BJ)": -1.44, "rev-vdW-DF2": -1.13}, {"member": "F₂", "note": "Its own record lists a doubt. Its path ends as F (on 1 O) + F (on 1 Sn).", "r²SCAN+rVV10": -2.98, "HSE06-D3(BJ)": -2.79, "rev-vdW-DF2": -2.64, "RPBE": -2.09}, {"member": "NF₃", "note": "Its own record lists a doubt. The value isn't for a plain product, since two of the gas's bonds have parted. A separate search gave no usable product with just one of the gas's bonds parted. Its path ends as 2 F (each on 1 Sn) + NF (on 1 O).", "r²SCAN+rVV10": -3.66, "HSE06-D3(BJ)": -3.5, "rev-vdW-DF2": -3.24, "RPBE": -2.63}, {"member": "PF₃", "note": "Its own record lists a doubt. Its path ends as F (on 1 Sn) + PF₂ (on 1 O and 1 Sn).", "r²SCAN+rVV10": -2.06, "HSE06-D3(BJ)": -1.98, "rev-vdW-DF2": -1.68}, {"member": "SF₄", "note": "Its own record lists a doubt. Its path ends as F (on 1 Sn) + SF₃ (on 1 O).", "r²SCAN+rVV10": -2.1, "HSE06-D3(BJ)": -1.97, "rev-vdW-DF2": -1.75, "RPBE": -0.91}, {"member": "SF₆", "note": "Its own record lists a doubt. Its path ends as F (on 1 Sn) + SF₅ (on 1 O).", "r²SCAN+rVV10": -1.97, "HSE06-D3(BJ)": -1.87, "rev-vdW-DF2": -1.61, "RPBE": -0.65}, {"member": "SOCl₂", "note": "Its own record lists a doubt. Its path ends as Cl (on 1 Sn) + SOCl (on 1 O and 1 Sn). It's to the lowest product found, which is at another bond or site than the path. The path's own is -2.84 eV in r²SCAN+rVV10. The lowest product found with no other bond of the gas parted is another form of Cl (on 1 Sn) + SOCl (on 1 O and 1 Sn). DFT also met a lower product, in which another of the gas's bonds is stretched by over a fifth, for a reaction energy of -3.07 eV in r²SCAN+rVV10.", "r²SCAN+rVV10": -2.91, "HSE06-D3(BJ)": -3.08, "rev-vdW-DF2": -2.4, "RPBE": -1.19}]}]}